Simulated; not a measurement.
{"series": "A free film of a compound in the phase polar orthorhombic (Pca2₁) with (101) faces, 4 layers of cations thick, at its crystal's own lattice, with 1 × (OH⁻ added on the polarisation's positive face and H⁺ added on its negative one) in the cell", "what_changes": "the compound", "about": "These values are gathered from the members' own records, and the series may have further members that aren't given here. A pair of members is compared in the methods that have both. The methods disagree on it if two put it in opposite orders, each by more than any stated margin, and it's otherwise too close to tell if one is within that margin. Signs are counted likewise. A percentage is null where the mean size is within the margin. Agreement between methods doesn't show that they're right.", "quantities": [{"quantity": "the mean surface energy of its two faces, against free H2O at 0 K, in J/m²", "methods_and_checks": ["Single points, in VASP unless another code is named, on r²SCAN+rVV10 structures that the learned potential PET-MAD searched, at 0 K with static nuclei. One-shot HSE06 is HSE06's energy and levels on r²SCAN+rVV10's orbitals, without self-consistency. It hasn't been checked against measurements. A search with twice the effort, from another seed, found a lower form, by over 0.02 J/m², in 3 of 34 films with an ending or moved ions that keep their phase. The largest gain was 0.09 J/m², or 8% of their mean surface energy. The records give the forms so found, but a film with no such start may have missed as much."], "members": [{"member": "HfO2", "note": "The bare film that its change counts from is only metastable, 0.19 J/m² over one that has left the phase, in r²SCAN+rVV10.", "r²SCAN+rVV10": 1.517, "r²SCAN": 1.307, "PBEsol": 1.221, "LDA": 1.378, "one-shot HSE06": 1.22, "HSE06": 1.216}, {"member": "ZrO2", "note": "The bare film that its change counts from is only metastable, 0.19 J/m² over one that has left the phase, in r²SCAN+rVV10.", "r²SCAN+rVV10": 1.372, "r²SCAN": 1.181, "PBEsol": 1.12, "LDA": 1.277, "one-shot HSE06": 1.127, "HSE06": 1.126}, {"member": "Hf0.5Zr0.5O2", "note": "The bare film that its change counts from is only metastable, 0.17 J/m² over one that has left the phase, in r²SCAN+rVV10.", "r²SCAN+rVV10": 1.425, "r²SCAN": 1.224, "PBEsol": 1.158, "LDA": 1.317, "one-shot HSE06": 1.158, "HSE06": 1.154}], "agreement": {"margin": 0.02, "all methods": {"on_each_member's_sign": {"agree": 3, "disagree": 0}, "on_each_pair's_order": {"agree": 3, "disagree": 0}}, "r²SCAN against r²SCAN+rVV10": {"on_each_member's_sign": {"agree": 3, "disagree": 0}, "on_each_pair's_order": {"agree": 3, "disagree": 0}, "mean_difference": -0.201, "mean_absolute_difference_as_percent_of_the_mean_size": 14.0, "mean_absolute_difference_in_changes_between_members_as_percent_of_their_mean_size": 13.1}, "PBEsol against r²SCAN+rVV10": {"on_each_member's_sign": {"agree": 3, "disagree": 0}, "on_each_pair's_order": {"agree": 3, "disagree": 0}, "mean_difference": -0.272, "mean_absolute_difference_as_percent_of_the_mean_size": 18.9, "mean_absolute_difference_in_changes_between_members_as_percent_of_their_mean_size": 30.3}, "LDA against r²SCAN+rVV10": {"on_each_member's_sign": {"agree": 3, "disagree": 0}, "on_each_pair's_order": {"agree": 3, "disagree": 0}, "mean_difference": -0.114, "mean_absolute_difference_as_percent_of_the_mean_size": 7.9, "mean_absolute_difference_in_changes_between_members_as_percent_of_their_mean_size": 30.3}, "one-shot HSE06 against r²SCAN+rVV10": {"on_each_member's_sign": {"agree": 3, "disagree": 0}, "on_each_pair's_order": {"agree": 3, "disagree": 0}, "mean_difference": -0.27, "mean_absolute_difference_as_percent_of_the_mean_size": 18.8, "mean_absolute_difference_in_changes_between_members_as_percent_of_their_mean_size": 35.9}, "HSE06 against r²SCAN+rVV10": {"on_each_member's_sign": {"agree": 3, "disagree": 0}, "on_each_pair's_order": {"agree": 3, "disagree": 0}, "mean_difference": -0.273, "mean_absolute_difference_as_percent_of_the_mean_size": 19.0, "mean_absolute_difference_in_changes_between_members_as_percent_of_their_mean_size": 37.9}}}, {"quantity": "the film's energy over the compound's usual crystal, against free H2O at 0 K, in meV per cation", "methods_and_checks": ["Single points, in VASP unless another code is named, on r²SCAN+rVV10 structures that the learned potential PET-MAD searched, at 0 K with static nuclei. One-shot HSE06 is HSE06's energy and levels on r²SCAN+rVV10's orbitals, without self-consistency. It hasn't been checked against measurements. A search with twice the effort, from another seed, found a lower form, by over 0.02 J/m², in 3 of 34 films with an ending or moved ions that keep their phase. The largest gain was 0.09 J/m², or 8% of their mean surface energy. The records give the forms so found, but a film with no such start may have missed as much."], "members": [{"member": "HfO2", "note": "The bare film that its change counts from is only metastable, 0.19 J/m² over one that has left the phase, in r²SCAN+rVV10.", "r²SCAN+rVV10": 906.5, "r²SCAN": 804.2, "PBEsol": 753.5, "LDA": 831.2, "one-shot HSE06": 764.9, "HSE06": 762.9}, {"member": "ZrO2", "note": "The bare film that its change counts from is only metastable, 0.19 J/m² over one that has left the phase, in r²SCAN+rVV10.", "r²SCAN+rVV10": 828.9, "r²SCAN": 733.4, "PBEsol": 700.6, "LDA": 779.2, "one-shot HSE06": 714.6, "HSE06": 714.1}, {"member": "Hf0.5Zr0.5O2", "note": "The bare film that its change counts from is only metastable, 0.17 J/m² over one that has left the phase, in r²SCAN+rVV10.", "r²SCAN+rVV10": 857.1, "r²SCAN": 757.8, "PBEsol": 720.3, "LDA": 799.5, "one-shot HSE06": 731.2, "HSE06": 729.3}], "agreement": {"margin": 3.0, "all methods": {"on_each_member's_sign": {"agree": 3, "disagree": 0}, "on_each_pair's_order": {"agree": 3, "disagree": 0}}, "r²SCAN against r²SCAN+rVV10": {"on_each_member's_sign": {"agree": 3, "disagree": 0}, "on_each_pair's_order": {"agree": 3, "disagree": 0}, "mean_difference": -99.0, "mean_absolute_difference_as_percent_of_the_mean_size": 11.5, "mean_absolute_difference_in_changes_between_members_as_percent_of_their_mean_size": 8.8}, "PBEsol against r²SCAN+rVV10": {"on_each_member's_sign": {"agree": 3, "disagree": 0}, "on_each_pair's_order": {"agree": 3, "disagree": 0}, "mean_difference": -139.0, "mean_absolute_difference_as_percent_of_the_mean_size": 16.1, "mean_absolute_difference_in_changes_between_members_as_percent_of_their_mean_size": 31.8}, "LDA against r²SCAN+rVV10": {"on_each_member's_sign": {"agree": 3, "disagree": 0}, "on_each_pair's_order": {"agree": 3, "disagree": 0}, "mean_difference": -60.9, "mean_absolute_difference_as_percent_of_the_mean_size": 7.0, "mean_absolute_difference_in_changes_between_members_as_percent_of_their_mean_size": 33.0}, "one-shot HSE06 against r²SCAN+rVV10": {"on_each_member's_sign": {"agree": 3, "disagree": 0}, "on_each_pair's_order": {"agree": 3, "disagree": 0}, "mean_difference": -127.0, "mean_absolute_difference_as_percent_of_the_mean_size": 14.7, "mean_absolute_difference_in_changes_between_members_as_percent_of_their_mean_size": 35.2}, "HSE06 against r²SCAN+rVV10": {"on_each_member's_sign": {"agree": 3, "disagree": 0}, "on_each_pair's_order": {"agree": 3, "disagree": 0}, "mean_difference": -129.0, "mean_absolute_difference_as_percent_of_the_mean_size": 14.9, "mean_absolute_difference_in_changes_between_members_as_percent_of_their_mean_size": 37.1}}}, {"quantity": "the film's gap, in eV", "methods_and_checks": ["Single points, in VASP unless another code is named, on r²SCAN+rVV10 structures that the learned potential PET-MAD searched, at 0 K with static nuclei. One-shot HSE06 is HSE06's energy and levels on r²SCAN+rVV10's orbitals, without self-consistency. The crystals' ionisation energies in HSE06, one-shot or self-consistent, against 9 from photoemission on oxides and GaN: 7% off on average (our mark is 10%), and 3 are too large in size; the changes between them are 71% off (mark 50%), and 24 of 27 go the right way. This missed our marks. A search with twice the effort, from another seed, found a lower form, by over 0.02 J/m², in 3 of 34 films with an ending or moved ions that keep their phase. The largest gain was 0.09 J/m², or 8% of their mean surface energy. The records give the forms so found, but a film with no such start may have missed as much. With hydrogen on the faces, the levels depend on which of several nearly tied arrangements is lowest. In 33 of our first 94 watered films with several forms, those within 0.1 eV of each other differed by over 0.5 eV in the vacuum's step, and by up to 1.9 eV, or 30% of an ionisation energy. One-shot gaps are wider than self-consistent ones by 10% in TiO2, 32% in CeO2, and within 5% of them in our other compounds that had both."], "members": [{"member": "HfO2", "note": "The bare film that its change counts from is only metastable, 0.19 J/m² over one that has left the phase, in r²SCAN+rVV10.", "r²SCAN+rVV10": 4.48, "one-shot HSE06": 5.53, "HSE06": 5.39}, {"member": "ZrO2", "note": "The bare film that its change counts from is only metastable, 0.19 J/m² over one that has left the phase, in r²SCAN+rVV10.", "r²SCAN+rVV10": 4.13, "one-shot HSE06": 5.32, "HSE06": 5.22}, {"member": "Hf0.5Zr0.5O2", "note": "The bare film that its change counts from is only metastable, 0.17 J/m² over one that has left the phase, in r²SCAN+rVV10.", "r²SCAN+rVV10": 4.34, "one-shot HSE06": 5.55, "HSE06": 5.44}], "agreement": {"margin": 0.05, "all methods": {"on_each_member's_sign": {"agree": 3, "disagree": 0}, "on_each_pair's_order": {"agree": 2, "disagree": 0, "too_close_to_tell": 1}}, "one-shot HSE06 against r²SCAN+rVV10": {"on_each_member's_sign": {"agree": 3, "disagree": 0}, "on_each_pair's_order": {"agree": 2, "disagree": 0, "too_close_to_tell": 1}, "mean_difference": 1.15, "mean_absolute_difference_as_percent_of_the_mean_size": 26.6, "mean_absolute_difference_in_changes_between_members_as_percent_of_their_mean_size": 45.7}, "HSE06 against r²SCAN+rVV10": {"on_each_member's_sign": {"agree": 3, "disagree": 0}, "on_each_pair's_order": {"agree": 2, "disagree": 0, "too_close_to_tell": 1}, "mean_difference": 1.03, "mean_absolute_difference_as_percent_of_the_mean_size": 23.9, "mean_absolute_difference_in_changes_between_members_as_percent_of_their_mean_size": 54.3}}}, {"quantity": "the crystal's ionisation energy through the film's faces, as their mean, in eV", "methods_and_checks": ["Single points, in VASP unless another code is named, on r²SCAN+rVV10 structures that the learned potential PET-MAD searched, at 0 K with static nuclei. One-shot HSE06 is HSE06's energy and levels on r²SCAN+rVV10's orbitals, without self-consistency. The crystals' ionisation energies in HSE06, one-shot or self-consistent, against 9 from photoemission on oxides and GaN: 7% off on average (our mark is 10%), and 3 are too large in size; the changes between them are 71% off (mark 50%), and 24 of 27 go the right way. This missed our marks. A search with twice the effort, from another seed, found a lower form, by over 0.02 J/m², in 3 of 34 films with an ending or moved ions that keep their phase. The largest gain was 0.09 J/m², or 8% of their mean surface energy. The records give the forms so found, but a film with no such start may have missed as much. With hydrogen on the faces, the levels depend on which of several nearly tied arrangements is lowest. In 33 of our first 94 watered films with several forms, those within 0.1 eV of each other differed by over 0.5 eV in the vacuum's step, and by up to 1.9 eV, or 30% of an ionisation energy. One-shot gaps are wider than self-consistent ones by 10% in TiO2, 32% in CeO2, and within 5% of them in our other compounds that had both."], "members": [{"member": "HfO2", "note": "The bare film that its change counts from is only metastable, 0.19 J/m² over one that has left the phase, in r²SCAN+rVV10.", "r²SCAN+rVV10": 6.52, "one-shot HSE06": 7.27, "HSE06": 7.21}, {"member": "ZrO2", "note": "The bare film that its change counts from is only metastable, 0.19 J/m² over one that has left the phase, in r²SCAN+rVV10.", "r²SCAN+rVV10": 6.45, "one-shot HSE06": 7.2, "HSE06": 7.15}, {"member": "Hf0.5Zr0.5O2", "note": "The bare film that its change counts from is only metastable, 0.17 J/m² over one that has left the phase, in r²SCAN+rVV10.", "r²SCAN+rVV10": 6.47, "one-shot HSE06": 7.22, "HSE06": 7.17}], "agreement": {"margin": 0.05, "all methods": {"on_each_member's_sign": {"agree": 3, "disagree": 0}, "on_each_pair's_order": {"agree": 1, "disagree": 0, "too_close_to_tell": 2}}, "one-shot HSE06 against r²SCAN+rVV10": {"on_each_member's_sign": {"agree": 3, "disagree": 0}, "on_each_pair's_order": {"agree": 1, "disagree": 0, "too_close_to_tell": 2}, "mean_difference": 0.75, "mean_absolute_difference_as_percent_of_the_mean_size": 11.6, "mean_absolute_difference_in_changes_between_members_as_percent_of_their_mean_size": null}, "HSE06 against r²SCAN+rVV10": {"on_each_member's_sign": {"agree": 3, "disagree": 0}, "on_each_pair's_order": {"agree": 1, "disagree": 0, "too_close_to_tell": 2}, "mean_difference": 0.697, "mean_absolute_difference_as_percent_of_the_mean_size": 10.8, "mean_absolute_difference_in_changes_between_members_as_percent_of_their_mean_size": null}}}, {"quantity": "the energy of the change from the bare film, against free H2O at 0 K, in eV for each pair of charges", "methods_and_checks": ["Single points, in VASP unless another code is named, on r²SCAN+rVV10 structures that the learned potential PET-MAD searched, at 0 K with static nuclei. One-shot HSE06 is HSE06's energy and levels on r²SCAN+rVV10's orbitals, without self-consistency. It hasn't been checked against measurements. A search with twice the effort, from another seed, found a lower form, by over 0.02 J/m², in 3 of 34 films with an ending or moved ions that keep their phase. The largest gain was 0.09 J/m², or 8% of their mean surface energy. The records give the forms so found, but a film with no such start may have missed as much."], "members": [{"member": "HfO2", "note": "The bare film that its change counts from is only metastable, 0.19 J/m² over one that has left the phase, in r²SCAN+rVV10.", "r²SCAN+rVV10": -3.077, "r²SCAN": -2.902, "PBEsol": -2.665, "LDA": -2.913, "one-shot HSE06": -2.599, "HSE06": -2.587}, {"member": "ZrO2", "note": "The bare film that its change counts from is only metastable, 0.19 J/m² over one that has left the phase, in r²SCAN+rVV10.", "r²SCAN+rVV10": -2.761, "r²SCAN": -2.593, "PBEsol": -2.308, "LDA": -2.562, "one-shot HSE06": -2.283, "HSE06": -2.277}, {"member": "Hf0.5Zr0.5O2", "note": "The bare film that its change counts from is only metastable, 0.17 J/m² over one that has left the phase, in r²SCAN+rVV10.", "r²SCAN+rVV10": -2.978, "r²SCAN": -2.807, "PBEsol": -2.518, "LDA": -2.755, "one-shot HSE06": -2.473, "HSE06": -2.464}], "agreement": {"margin": 0.03, "all methods": {"on_each_member's_sign": {"agree": 3, "disagree": 0}, "on_each_pair's_order": {"agree": 3, "disagree": 0}}, "r²SCAN against r²SCAN+rVV10": {"on_each_member's_sign": {"agree": 3, "disagree": 0}, "on_each_pair's_order": {"agree": 3, "disagree": 0}, "mean_difference": 0.171, "mean_absolute_difference_as_percent_of_the_mean_size": 5.8, "mean_absolute_difference_in_changes_between_members_as_percent_of_their_mean_size": 2.2}, "PBEsol against r²SCAN+rVV10": {"on_each_member's_sign": {"agree": 3, "disagree": 0}, "on_each_pair's_order": {"agree": 3, "disagree": 0}, "mean_difference": 0.442, "mean_absolute_difference_as_percent_of_the_mean_size": 15.0, "mean_absolute_difference_in_changes_between_members_as_percent_of_their_mean_size": 15.2}, "LDA against r²SCAN+rVV10": {"on_each_member's_sign": {"agree": 3, "disagree": 0}, "on_each_pair's_order": {"agree": 3, "disagree": 0}, "mean_difference": 0.195, "mean_absolute_difference_as_percent_of_the_mean_size": 6.6, "mean_absolute_difference_in_changes_between_members_as_percent_of_their_mean_size": 18.7}, "one-shot HSE06 against r²SCAN+rVV10": {"on_each_member's_sign": {"agree": 3, "disagree": 0}, "on_each_pair's_order": {"agree": 3, "disagree": 0}, "mean_difference": 0.487, "mean_absolute_difference_as_percent_of_the_mean_size": 16.6, "mean_absolute_difference_in_changes_between_members_as_percent_of_their_mean_size": 8.5}, "HSE06 against r²SCAN+rVV10": {"on_each_member's_sign": {"agree": 3, "disagree": 0}, "on_each_pair's_order": {"agree": 3, "disagree": 0}, "mean_difference": 0.496, "mean_absolute_difference_as_percent_of_the_mean_size": 16.9, "mean_absolute_difference_in_changes_between_members_as_percent_of_their_mean_size": 9.5}}}, {"quantity": "the mean surface stress, in N/m", "methods_and_checks": ["Single points, in VASP unless another code is named, on r²SCAN+rVV10 structures that the learned potential PET-MAD searched, at 0 K with static nuclei. One-shot HSE06 is HSE06's energy and levels on r²SCAN+rVV10's orbitals, without self-consistency. It hasn't been checked against measurements. A search with twice the effort, from another seed, found a lower form, by over 0.02 J/m², in 3 of 34 films with an ending or moved ions that keep their phase. The largest gain was 0.09 J/m², or 8% of their mean surface energy. The records give the forms so found, but a film with no such start may have missed as much."], "members": [{"member": "HfO2", "note": "The bare film that its change counts from is only metastable, 0.19 J/m² over one that has left the phase, in r²SCAN+rVV10.", "r²SCAN+rVV10": 2.57}, {"member": "ZrO2", "note": "The bare film that its change counts from is only metastable, 0.19 J/m² over one that has left the phase, in r²SCAN+rVV10.", "r²SCAN+rVV10": 2.39}, {"member": "Hf0.5Zr0.5O2", "note": "The bare film that its change counts from is only metastable, 0.17 J/m² over one that has left the phase, in r²SCAN+rVV10.", "r²SCAN+rVV10": 2.54}]}, {"quantity": "the vacuum's level beside the polarisation's negative face, over that beside its positive one, in eV", "methods_and_checks": ["Single points, in VASP unless another code is named, on r²SCAN+rVV10 structures that the learned potential PET-MAD searched, at 0 K with static nuclei. One-shot HSE06 is HSE06's energy and levels on r²SCAN+rVV10's orbitals, without self-consistency. It hasn't been checked against measurements. A search with twice the effort, from another seed, found a lower form, by over 0.02 J/m², in 3 of 34 films with an ending or moved ions that keep their phase. The largest gain was 0.09 J/m², or 8% of their mean surface energy. The records give the forms so found, but a film with no such start may have missed as much. With hydrogen on the faces, the levels depend on which of several nearly tied arrangements is lowest. In 33 of our first 94 watered films with several forms, those within 0.1 eV of each other differed by over 0.5 eV in the vacuum's step, and by up to 1.9 eV, or 30% of an ionisation energy."], "members": [{"member": "HfO2", "note": "The bare film that its change counts from is only metastable, 0.19 J/m² over one that has left the phase, in r²SCAN+rVV10.", "r²SCAN+rVV10": 0.13, "r²SCAN": 0.13, "PBEsol": 0.13, "LDA": 0.15}, {"member": "ZrO2", "note": "The bare film that its change counts from is only metastable, 0.19 J/m² over one that has left the phase, in r²SCAN+rVV10.", "r²SCAN+rVV10": 0.2, "r²SCAN": 0.19, "PBEsol": 0.19, "LDA": 0.22}, {"member": "Hf0.5Zr0.5O2", "note": "The bare film that its change counts from is only metastable, 0.17 J/m² over one that has left the phase, in r²SCAN+rVV10.", "r²SCAN+rVV10": 0.17, "r²SCAN": 0.16, "PBEsol": 0.17, "LDA": 0.2}], "agreement": {"margin": 0.05, "all methods": {"on_each_member's_sign": {"agree": 3, "disagree": 0}, "on_each_pair's_order": {"agree": 1, "disagree": 0, "too_close_to_tell": 2}}, "r²SCAN against r²SCAN+rVV10": {"on_each_member's_sign": {"agree": 3, "disagree": 0}, "on_each_pair's_order": {"agree": 1, "disagree": 0, "too_close_to_tell": 2}, "mean_difference": -0.00667, "mean_absolute_difference_as_percent_of_the_mean_size": 4.0, "mean_absolute_difference_in_changes_between_members_as_percent_of_their_mean_size": null}, "PBEsol against r²SCAN+rVV10": {"on_each_member's_sign": {"agree": 3, "disagree": 0}, "on_each_pair's_order": {"agree": 1, "disagree": 0, "too_close_to_tell": 2}, "mean_difference": -0.00333, "mean_absolute_difference_as_percent_of_the_mean_size": 2.0, "mean_absolute_difference_in_changes_between_members_as_percent_of_their_mean_size": null}, "LDA against r²SCAN+rVV10": {"on_each_member's_sign": {"agree": 3, "disagree": 0}, "on_each_pair's_order": {"agree": 1, "disagree": 0, "too_close_to_tell": 2}, "mean_difference": 0.0233, "mean_absolute_difference_as_percent_of_the_mean_size": 14.0, "mean_absolute_difference_in_changes_between_members_as_percent_of_their_mean_size": null}}}, {"quantity": "the polar shift in the film's middle, as a percentage of the crystal's", "methods_and_checks": ["Single points, in VASP unless another code is named, on r²SCAN+rVV10 structures that the learned potential PET-MAD searched, at 0 K with static nuclei. One-shot HSE06 is HSE06's energy and levels on r²SCAN+rVV10's orbitals, without self-consistency. It hasn't been checked against measurements. A search with twice the effort, from another seed, found a lower form, by over 0.02 J/m², in 3 of 34 films with an ending or moved ions that keep their phase. The largest gain was 0.09 J/m², or 8% of their mean surface energy. The records give the forms so found, but a film with no such start may have missed as much. With hydrogen on the faces, the levels depend on which of several nearly tied arrangements is lowest. In 33 of our first 94 watered films with several forms, those within 0.1 eV of each other differed by over 0.5 eV in the vacuum's step, and by up to 1.9 eV, or 30% of an ionisation energy."], "members": [{"member": "HfO2", "note": "The bare film that its change counts from is only metastable, 0.19 J/m² over one that has left the phase, in r²SCAN+rVV10.", "r²SCAN+rVV10": 123.0}, {"member": "ZrO2", "note": "The bare film that its change counts from is only metastable, 0.19 J/m² over one that has left the phase, in r²SCAN+rVV10.", "r²SCAN+rVV10": 126.0}, {"member": "Hf0.5Zr0.5O2", "note": "The bare film that its change counts from is only metastable, 0.17 J/m² over one that has left the phase, in r²SCAN+rVV10.", "r²SCAN+rVV10": 128.0}]}]}